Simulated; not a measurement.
{"formula": "Rb3Tl2Br5", "space_group": "C2/m", "property": "refractive index and optical absorption", "method": {"name": "r²SCAN+rVV10 by independent particles, moved to HSE06's gap, without excitons, local fields, phonons or spin–orbit coupling", "program": "dft", "known_error": "In our tests on 54 crystals with direct gaps over 1.2 eV, it missed the refractive index measured below the gap by 3% on average, while Abbe numbers were about a quarter too high, and absorption near the edge was often only half the measured."}, "notes": ["If p, d or f levels of Tl form a band edge, spin–orbit coupling mixes them, which can shrink the spread between polarisations.", "The onsets share the error of HSE06's gap. In our tests on ten halides of Tl or Pb, HSE06 without spin–orbit coupling missed the measured gap by 0.3 eV on average, either way.", "In our tests on five halides of Tl or Pb, HSE06's gap with the coupling was 0.4 to 1.0 eV narrower than the measured one.", "Coordinates of k are in the reciprocal axes of the conventional cell.", "The remaining notes are on the crystal's structure and ground state.", "Without spin–orbit coupling, the gap in r²SCAN+rVV10 of a halide of Tl or Pb is typically about 10% too narrow.", "With spin–orbit coupling a gap in r²SCAN+rVV10 is usually too narrow, so it needn't be nearer the real one than the gap without."], "caution": "Some of these results are doubtful; see the notes after them.", "structure": {"cell": {"a": 15.809, "b": 4.779, "c": 11.651, "beta": 119.36}, "sites": [["Rb", "2a", 0, 0, 0], ["Rb", "4i", 0.2015, 0, 0.7955], ["Tl", "4i", 0.4014, 0, 0.5978], ["Br", "2c", 0, 0, 0.5], ["Br", "4i", 0.1973, 0, 0.3074], ["Br", "4i", 0.4009, 0, 0.1044]], "relaxed_in": "r²SCAN+rVV10", "starting_structure": "a calculated one from the Alexandria database"}, "values": {"refractive_index_at_long_wavelengths": 1.83, "electronic_permittivity": 3.33, "refractive_index_at_589_nm": 1.88, "refractive_index_at_589_nm_by_polarisation": {"at 41° from c": 1.87, "at 11° from a": 1.88, "along b": 1.89}, "birefringence_at_long_wavelengths": 0.017, "birefringence_at_589_nm": 0.023, "abbe_number": 21, "onset_of_direct_absorption_at_1_per_μm_eV": 4.22, "onset_above_band_gap_eV": 0.04, "onset_of_direct_absorption_at_10_per_μm_eV": 4.56, "direct_absorption_at_589_nm_per_μm": 0, "efficiency_of_an_ideal_solar_cell_0.5_μm_thick_by_direct_absorption_percent": 0.0}, "ground_state": {"method": "r²SCAN+rVV10", "program": "dft", "energy_above_hull_meV_per_atom": 18, "magnetic_order": "none"}, "notes_on_the_results": {"notes": ["Every transition is moved up by 0.50 eV, which makes the least direct gap 4.21 eV, as in HSE06. The band gap in HSE06 is 4.17 eV, and without phonons nothing is absorbed between the two.", "The transition across r²SCAN+rVV10's least direct gap, at the zone-boundary point k = (1, 0, 0), is allowed: its Kane energy 2|p|²/m is 1.26 eV, as a mean over polarisations.", "Some polarisation reaches 1 per μm at 4.21 eV, and at 4.56 eV all of them do, a spread of 0.34 eV. The first polarisation lies at 25° from c and the last at 58° from a, 85° apart.", "Up to 11 eV, the mean ε₂, smoothed by 0.1 eV, has peaks of 6.1 at 6.1 eV, 3.5 at 7.1 eV and 2.8 at 10.2 eV.", "Spin–orbit coupling, which is left out, narrows the least direct gap by 0.30 eV, and may move the onsets by as much."]}, "run_times": {"this_property": ["HSE06 single point with band energies (10 atoms, 24 k-points, bands at 4 k-points): 16 s on 16 vCPUs (Intel Xeon).", "r²SCAN+rVV10 single point with independent-particle optics (10 atoms, 48 k-points, 12-point k-mesh for the optics, 109 bands, k·p interpolation between the k-points): 89 s on 4 vCPUs (Intel Xeon).", "r²SCAN+rVV10 single point with independent-particle optics (10 atoms, 48 k-points, 1 k-point for the optics, 30 empty bands): 54 s on 4 vCPUs (Intel Xeon).", "Together these used 14 vCPU-minutes."]}}